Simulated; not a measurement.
{"material": "ZrSeS on Bi₂Te₃", "family": "stacked monolayers of unlike semiconductors", "design": {"first": "Bi2Te3", "second": "ZrSeS"}, "what": "The band offsets of one monolayer on another. The barrier for an electron is the second sheet's conduction edge less the first's, and for a hole the first's valence edge less the second's. Where a sheet's two faces are of different elements, the one named last faces the other sheet. A polar sheet's free structure may be given either way up. No sheet's stability was tested. Structures are Cartesian, in Å.", "method": "The programs are VASP 6.6.1 (our patched build r9) and our DFT code, both without spin polarisation. Each free sheet is relaxed in r²SCAN+rVV10 in VASP, within its structure type, after a rough relaxation in PBEsol. Its band edges against the vacuum are from HSE06 in VASP, plus a shift by spin–orbit coupling. Its r²SCAN edges, which are given for comparison, are also VASP's, without the coupling. For Bi₂Te₃, the spin–orbit shift is the difference between HSE06's bands with and without the coupling, in our DFT code. That sheet's bands are then interpolated onto a finer k-mesh, with the help of r²SCAN's bands with the coupling, also from our DFT code. For ZrSeS, the spin–orbit shift is from r²SCAN in VASP. The rise in the vacuum level across ZrSeS is from HSE06 in VASP, without the coupling. A slightly strained common cell gives the spacing, the binding and the dipole that joining makes, which is added to the offsets. The stack is relaxed in r²SCAN+rVV10 in VASP, with no dipole correction. Its binding and dipole are from single points in r²SCAN+rVV10 in our DFT code, with a dipole correction and without spin–orbit coupling. The common cell stands for a twisted or incommensurate stack, on which the spacing and binding depend. The sheets' mixing of states and screening of each other are left out, as are excitons, and an alloy is one ordered cell. The check against measurements used only VASP, with spin–orbit shifts from r²SCAN, so the steps in our DFT code are untested against measurement.", "check_against_measurements": {"summary": "No barrier for electrons was scored against a measurement in this family. Five between dichalcogenides of Mo, W or Pt were missed by 0.07 eV on average (Baranowski 2017, Li 2021, Catanzaro 2023, Zhao 2024, Zhang 2025). The one that was found for another sheet, from MoS₂ into BN, is converted from two measurements for holes that disagree (Xing 2020, Huberich 2026), and the calculation is 1.3 eV under their mean. The barrier for holes failed its check, mostly through doubtful measurements that it missed by up to 2.8 eV, as from WSe₂ into SnS₂ (Zribi 2019). It was 0.4 to 0.5 eV too small into BN from three dichalcogenides (Ulstrup 2019, Sushko 2020, Magorrian 2022), and 0.4 too large from MoSe₂ into PbI₂ (Xiao 2020). From WS₂ into GaS it is 0.97 eV, against 0.58 for stoichiometric GaS and 0.92 for a sulphur-poor film (Lu 2021). The least change below is a guess from those misses. No binding energy was checked.", "properties": {"barrier for electrons": {"bar": "unchecked", "least_change_taken_as_resolved": "0.6 eV"}}, "failed": {"barrier for holes": "an error in a change of 1.12 eV, against a bar of 0.35 and 1.07 for predicting no change, mostly through three doubtful measurements among nine"}}, "caution": "Some of these results are doubtful; see the notes after them.", "first": {"name": "Bi2Te3", "formula": "Bi2Te3", "structure_type": "five planes, like Bi₂Te₃", "edges_against_the_facing_vacuum_eV": {"r2SCAN": {"valence": -5.629, "conduction": -4.309}, "HSE06": {"valence": -5.79, "conduction": -4.307}, "HSE06_with_spin_orbit_shift": {"valence": -5.586, "conduction": -5.146}}, "edges_in_this_cell's_zone": ["0.28 Å⁻¹ from Γ", "Γ"], "gap_eV": 0.439, "least_direct_gap_eV": 0.609, "vacuum_rise_from_far_to_facing_side_eV": -0.0, "before_relaxing": {"symbols": ["Te", "Bi", "Te", "Bi", "Te"], "cell": [[4.5, 0.0, 0.0], [-2.25, 3.897114, 0.0], [0.0, 0.0, 20.0]], "positions": [[0.0, 0.0, 7.0], [0.0, 2.598076, 8.5], [2.25, 1.299038, 10.0], [0.0, 0.0, 11.5], [0.0, 2.598076, 13.0]]}, "relaxed": {"symbols": ["Te", "Bi", "Te", "Bi", "Te"], "cell": [[4.37051, 0.0, 0.0], [-2.185255, 3.784972, 0.0], [0.0, 0.0, 21.554565]], "positions": [[0.0, 0.0, 7.0], [-0.0, 2.523315, 8.7212], [2.185255, 1.261657, 10.777283], [-0.0, 0.0, 12.833365], [0.0, 2.523315, 14.554565]]}}, "second": {"name": "ZrSeS", "formula": "ZrSeS", "structure_type": "octahedra, like CdI₂", "edges_against_the_facing_vacuum_eV": {"r2SCAN": {"valence": -6.17, "conduction": -5.092}, "HSE06": {"valence": -6.421, "conduction": -4.932}, "HSE06_with_spin_orbit_shift": {"valence": -6.305, "conduction": -4.929}}, "edges_in_this_cell's_zone": ["Γ", "M"], "gap_eV": 1.376, "least_direct_gap_eV": 1.981, "vacuum_rise_from_far_to_facing_side_eV": -0.084, "before_relaxing": {"symbols": ["S", "Zr", "Se"], "cell": [[3.6751, 0.0, 0.0], [-1.83755, 3.18273, 0.0], [0.0, 0.0, 17.151943]], "positions": [[-0.0, 2.12182, 7.0], [0.0, 0.0, 8.450097], [1.83755, 1.06091, 10.151943]]}, "relaxed": {"symbols": ["S", "Zr", "Se"], "cell": [[3.73564, 0.0, 0.0], [-1.86782, 3.235159, 0.0], [0.0, 0.0, 17.006284]], "positions": [[-0.0, 2.156773, 7.0], [-0.0, 0.0, 8.38677], [1.86782, 1.078386, 10.006284]]}}, "alignment": "type I, with both carriers lowest in Bi₂Te₃", "barriers_from_first_into_second_eV": {"electron": 0.352, "hole": 0.585}, "stack": {"principal_strains": [[-0.0065, -0.0065], [0.0066, 0.0066]], "spacing_A": 3.449, "rigid_binding_meV_per_A2": 13.23, "rise_of_second_sheet_by_the_dipole_eV": 0.134, "before_relaxing": {"symbols": ["Te", "Bi", "Te", "Bi", "Te", "Te", "Bi", "Te", "Bi", "Te", "Te", "Bi", "Te", "Bi", "Te", "S", "Zr", "Se", "S", "Zr", "Se", "S", "Zr", "Se", "S", "Zr", "Se"], "cell": [[7.520774, 0.0, 0.0], [-3.760387, 6.513182, 0.0], [0.0, 0.0, 28.052849]], "positions": [[0.0, 4.342121, 7.0], [2.506925, 4.342121, 8.7212], [1.253462, 2.171061, 10.777283], [0.0, 4.342121, 12.833365], [2.506925, 4.342121, 14.554565], [0.0, 0.0, 7.0], [2.506925, 0.0, 8.7212], [-2.506925, 4.342121, 10.777283], [0.0, 0.0, 12.833365], [2.506925, 0.0, 14.554565], [3.760387, 2.171061, 7.0], [-1.253462, 2.171061, 8.7212], [5.013849, 0.0, 10.777283], [3.760387, 2.171061, 12.833365], [-1.253462, 2.171061, 14.554565], [0.31, 2.34106, 18.046565], [-1.570193, 3.426591, 19.433335], [5.95058, 1.25553, 21.052849], [4.070387, 2.34106, 18.046565], [2.190193, 3.426591, 19.433335], [2.190193, 1.25553, 21.052849], [-1.570193, 5.597651, 18.046565], [0.31, 0.17, 19.433335], [4.070387, 4.512121, 21.052849], [2.190194, 5.597651, 18.046565], [4.070387, 0.17, 19.433335], [0.31, 4.512121, 21.052849]]}, "relaxed": {"symbols": ["Te", "Bi", "Te", "Bi", "Te", "Te", "Bi", "Te", "Bi", "Te", "Te", "Bi", "Te", "Bi", "Te", "S", "Zr", "Se", "S", "Zr", "Se", "S", "Zr", "Se", "S", "Zr", "Se"], "cell": [[7.520774, 0.0, 0.0], [-3.760387, 6.513182, 0.0], [0.0, 0.0, 28.009584]], "positions": [[0.000575, 4.342486, 7.000571], [2.507271, 4.34221, 8.729849], [1.252408, 2.171471, 10.787811], [0.001249, 4.341192, 12.843097], [2.510441, 4.336238, 14.576756], [0.00063, 0.000262, 7.000553], [2.508086, -4.3e-05, 8.729826], [5.015258, 4.343508, 10.787208], [-1.9e-05, 0.001185, 12.843222], [2.509483, 0.008444, 14.572871], [3.760871, 2.171372, 7.0], [-1.253111, 2.172075, 8.729785], [5.01511, -0.000929, 10.787656], [3.761277, 2.171883, 12.844274], [-1.257895, 2.169561, 14.579613], [0.312961, 2.339385, 18.023195], [-1.572576, 3.426061, 19.401889], [5.950531, 1.256502, 21.009584], [4.068426, 2.339055, 18.017356], [2.189207, 3.425459, 19.402493], [2.190862, 1.256032, 21.008807], [-1.572955, 5.591858, 18.033445], [0.308126, 0.170734, 19.400484], [4.069716, 4.510693, 21.008228], [2.187937, 5.602649, 18.028015], [4.070026, 0.17119, 19.402283], [0.310751, 4.511282, 21.00767]]}}, "notes_on_the_results": {"warnings": ["One barrier is too near zero for this method to settle the type of alignment."]}, "run_times": ["HSE06 bands of a free sheet in our DFT code, on 12×12 k-points (5 atoms): 51 s on 16 vCPUs (AMD EPYC).", "HSE06 bands of a free sheet with spin–orbit coupling in our DFT code, on 12×12 k-points (5 atoms): 3,155 s on 16 vCPUs (Intel Xeon).", "r²SCAN bands of a free sheet with spin–orbit coupling in our DFT code, on 24×24 k-points (5 atoms): 75 s on 16 vCPUs (Intel Xeon).", "single point in r²SCAN+rVV10, in our DFT code, 3 runs (12 to 27 atoms): 11 to 28 s each on 8 vCPUs (AMD EPYC)."]}